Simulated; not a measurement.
{"formula": "C15H14F2N2Si", "space_group": "P-1", "property": "band gap", "method": {"name": "HSE06, without phonons or spin–orbit coupling, but for the values that name the coupling", "program": "dft", "known_error": ""}, "structure": {"cell": {"a": 7.034, "b": 9.514, "c": 10.282, "alpha": 75, "beta": 87.83, "gamma": 75.61}, "sites": [["N", "2i", 0.2105, 0.1278, 0.4514], ["N", "2i", 0.2622, 0.9868, 0.4942], ["H", "2i", 0.0889, 0.0654, 0.9066], ["H", "2i", 0.0988, 0.4125, 0.3286], ["H", "2i", 0.118, 0.528, 0.0879], ["H", "2i", 0.1789, 0.7924, 1.0134], ["H", "2i", 0.2533, 0.367, 0.9318], ["H", "2i", 0.3123, 0.6125, 0.8772], ["H", "2i", 0.2808, 0.4864, 0.6984], ["H", "2i", 0.3053, 0.4108, 0.4791], ["H", "2i", 0.3489, 0.7078, 0.6294], ["H", "2i", 0.3164, 0.7388, 0.2717], ["H", "2i", 0.3566, 0.9768, 0.2655], ["H", "2i", 0.3748, 0.0943, 0.0215], ["H", "2i", 0.4059, 0.5927, 0.1799], ["H", "2i", 0.4644, 0.237, 0.5576], ["Si", "2i", 0.1205, 0.2456, 0.6195], ["C", "2i", 0.1442, 0.9876, 0.8454], ["C", "2i", 0.1644, 0.0428, 0.708], ["C", "2i", 0.1613, 0.3428, 0.2622], ["C", "2i", 0.172, 0.4075, 0.1257], ["C", "2i", 0.1958, 0.8333, 0.9059], ["C", "2i", 0.227, 0.1873, 0.3125], ["C", "2i", 0.2388, 0.9378, 0.6332], ["C", "2i", 0.2472, 0.3182, 0.039], ["C", "2i", 0.2704, 0.732, 0.8294], ["C", "2i", 0.2921, 0.7838, 0.6919], ["C", "2i", 0.3049, 0.0969, 0.2254], ["C", "2i", 0.3146, 0.1631, 0.0897], ["C", "2i", 0.3405, 0.3251, 0.5752], ["C", "2i", 0.3942, 0.394, 0.6785], ["C", "2i", 0.435, 0.649, 0.2535], ["F", "2i", 0.0367, 0.3151, 0.747], ["F", "2i", 0.0728, 0.672, 0.4761]], "relaxed_in": "r²SCAN+rVV10", "starting_structure": "a measured one from the Crystallography Open Database"}, "values": {"band_gap_eV": 2.65, "gap_type": "direct", "valence_top_at": "Γ", "conduction_bottom_at": "Γ", "least_direct_gap_eV": 2.65, "band_gap_with_spin_orbit_eV": 2.65}, "ground_state": {"method": "r²SCAN+rVV10", "program": "dft", "energy_above_hull_meV_per_atom": 262, "band_gap_eV": 1.99, "magnetic_order": "none"}, "notes_on_the_results": {"notes": ["Spin–orbit coupling doesn't change the gap in r²SCAN on this structure, and so is taken not to change HSE06's.", "The remaining notes are on the crystal's structure and ground state.", "Its volume ends 6% smaller than in the measured structure from which it began. The calculation leaves out thermal and zero-point expansion."]}, "run_times": {"this_property": ["HSE06 single point with band energies (68 atoms, 18 k-points, bands at 6 k-points): 25 s on 32 vCPUs (AMD EPYC).", "r²SCAN single point, 2 runs (68 atoms): 16 s (18 k-points) and 31 s (72 k-points) on 16 vCPUs (Intel Xeon).", "r²SCAN single point with band energies, 2 runs (68 atoms, 18 k-points): 11 s (bands at 14 k-points) and 33 s (bands at 64 k-points) on 16 vCPUs (Intel Xeon).", "r²SCAN+SOC single point with band energies (68 atoms, 18 k-points, with a search for the band edges over many further k-points): 21 s on 16 vCPUs (Intel Xeon).", "Together these used 43 vCPU-minutes.", "Of these, the runs added for a study of the band edges with spin–orbit coupling (methods run: r²SCAN, r²SCAN+SOC) used 30 vCPU-minutes.", "A calculation may also rest on runs that weren't added for it."]}}